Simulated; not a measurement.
{"formula": "Ag3Mg2F7", "space_group": "I4/mmm", "property": "band gap under pressure", "method": {"name": "r²SCAN, from cells of slightly less and more volume with the shape and atoms relaxed, at 0 K", "program": "dft", "known_error": "In our tests of r²SCAN on nine mostly stiff crystals without moments, the gap's dE/d ln V was on average 1.0 eV from the measured one and its dE/dP 7 meV per GPa, though a soft crystal's error per GPa can be many times that."}, "notes": ["The remaining notes are on the crystal's structure and ground state.", "r²SCAN puts Cu's and Ag's filled d levels too high, so such a compound's gap is typically 1 to 2 eV too narrow, and can close."], "caution": "Some of these results are doubtful; see the notes after them.", "structure": {"cell": {"a": 3.895, "c": 20.02}, "sites": [["Ag", "2a", 0, 0, 0], ["Ag", "4e", 0, 0, 0.189], ["Mg", "4e", 0, 0, 0.4015], ["F", "2b", 0, 0, 0.5], ["F", "4e", 0, 0, 0.3032], ["F", "8g", 0, 0.5, 0.097]], "relaxed_in": "r²SCAN", "starting_structure": "a calculated one from the Alexandria database"}, "values": {"gap_slope_with_pressure_meV_per_GPa": -0.5, "gap_slope_with_log_volume_eV": 0.04, "least_direct_gap_slope_with_log_volume_eV": -0.32, "hydrostatic_bulk_modulus_GPa": 85.0}, "ground_state": {"method": "r²SCAN", "program": "dft", "energy_above_hull_meV_per_atom": 28, "band_gap_eV": 2.1, "magnetic_order": "none"}, "notes_on_the_results": {"notes": ["With 2% less and more volume (steps of 0.02 in ln V), and the shape and atoms relaxed, the pressure changes by +1.78 and −1.62 GPa, which is a bulk modulus of 85.0 GPa. Each 1% of volume changes a by 0.35% and c by 0.30%.", "The r²SCAN gap changes by 0 meV when squeezed and by +2 meV when stretched, so dE/d ln V is 0.04 eV and dE/dP is −0.5 meV per GPa. The two sides differ, so that slope is rough.", "The least direct gap changes by +7 meV when squeezed and by −5 meV when stretched, so its dE/d ln V is −0.32 eV and its dE/dP is 3.8 meV per GPa.", "A slope of under 1 eV in the volume is within the method's error, so even its sign is unsure."]}, "run_times": {"this_property": ["r²SCAN relaxation in a fixed cell, 5 runs (12 atoms, 256 k-points): from 6 s (1 step) to 10 s (4 steps) on 16 vCPUs (AMD EPYC), summing to 38 s.", "r²SCAN single point with band energies, 3 runs (12 atoms, bands at 29 k-points): from 5 s to 8 s (both of those: 64 k-points) on 4 vCPUs (AMD EPYC), summing to 21 s.", "Together these used 12 vCPU-minutes."]}}